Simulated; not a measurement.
{"formula": "Zr3TiO8", "space_group": "I-42m", "property": "point defect", "of": {"defect": "Al on Ti's site"}, "method": {"name": "r²SCAN supercell at one k-point, searched from several starting structures in PBEsol, relaxed in VASP, given its energies by single points in our DFT code, corrected for its size, and set against HSE06's band edges", "program": "VASP 6.6.1 for the supercells' structures, with our DFT code for their energies, our DFT code for the band edges and the permittivity, and pydefect 0.10.1 for the correction", "known_error": "Twenty-four acceptors' levels were 0.26 eV from measured ones on average, and mostly too deep; formation energies were 0.5 eV off for Schottky and Frenkel pairs, nearly all in halides, and a like calculation of neutral oxygen vacancies was 0.8 eV off. All those tests but the oxygen vacancies' had VASP's energies for the supercells, and not our DFT code's. The cells weren't relaxed again in our DFT code, which would usually change the energies only slightly."}, "notes": ["Charges from +1 to −1 were calculated, in a supercell of 60 atoms whose images lie 9.5 Å apart. There, at one mean-value k-point, away from Γ, VASP relaxed eight defect structures with PBEsol, and then, with r²SCAN, the best at each charge that the defect held. A relaxation stops, often at its first step in the second functional, once it is predicted to gain under 4 meV more in the first or 8 meV in the second, and that gain is counted. One that runs out of steps may have up to 50 meV left. The size correction (after Kumagai and Oba) uses a static permittivity of 18 to 49 by axis.", "This Al has no valence electron left to give once the defect's charge is −1, so at +1 the further holes are on the host's atoms, some of which may have formed a new bond. Only the nearest neighbours are listed, so longer bonds may be left out. In such a compound of Ti, HSE06's gap may be too wide as well as too narrow, and the levels' depths err with it. The edges' error also passes into the formation energies of charged states, and of those with a shallow or localised carrier.", "The remaining notes are on the crystal's structure and ground state.", "In a wide-gap oxide of Ti, V, Nb, Ta, Mo or W, the gap in r²SCAN is typically 0 to 15% below the measured edge of absorption, by our tests."], "caution": "Some of these results are doubtful; see the notes after them.", "values": {"host_band_gap_eV": 5.13, "stable_charges": [1, -1], "transition_levels": [{"charges": "+1/-1", "above_valence_band_eV": 0.97, "below_conduction_band_eV": 4.16}], "formation_energy_with_fermi_level_at_valence_band_top_eV": {"+1": null, "-1": 2.78}, "formation_energy_with_fermi_level_in_mid_gap_eV": 0.22, "growth_for_these_energies": {"favours_the_defect": "most", "chemical_potentials_from_elements_at_0_K_eV": {"Al": -6.62, "Ti": -7.78}, "in_equilibrium_with": ["the phases into which the crystal would decompose, in its place", "O₂ gas at 1000 K and 1 bar", "solid ZrO₂ from the Materials Project", "solid Al₂O₃ from the Materials Project"]}}, "structure": {"cell": {"a": 5.041, "c": 10.462}, "sites": [["Zr", "2a", 0, 0, 0], ["Zr", "4d", 0, 0.5, 0.25], ["Ti", "2b", 0, 0, 0.5], ["O", "8i", 0.2073, 0.2073, 0.1572], ["O", "8i", 0.2222, 0.2222, 0.4085]], "relaxed_in": "r²SCAN", "starting_structure": "a calculated one from the Materials Project"}, "ground_state": {"method": "r²SCAN", "program": "our DFT code", "energy_above_hull_meV_per_atom": 22, "magnetic_order": "none"}, "notes_on_the_results": {"notes": ["Aligned by the mean electrostatic potential, HSE06's valence-band top lies 0.69 eV below r²SCAN's, and its conduction-band bottom 0.59 eV above r²SCAN's, whose gap is 3.85 eV with the supercell's settings. Unless it is said below, a deep level stays put while those edges move, so its depth changes by that edge's shift.", "The formation energies and levels are from single points in our DFT code with r²SCAN, at the same k-point, on the structures that VASP relaxed: the perfect cell's and the defect's at charges of +1 and −1, and also as the trapped hole distorts it. The elements' energies are our DFT code's too, as the chemical potentials are. The structures, the spins, the orbitals that decide which states count and the relaxation that follows a capture are VASP's. So are r²SCAN's own gap and band edges above.", "The level (+1/−1) takes more than one electron at once (negative U), and there the charge 0 lies 0.22 eV higher with its hole self-trapped (and its self-interaction taken out).", "At a charge of −1, it has 4 O at 1.81 Å, where Ti had 4 O at 1.85 Å. At a charge of +1, it has 5 O at 1.78 to 2.03 Å, where Ti had 4 O at 1.85 Å, and lies 0.5 Å off the site, and one O atom has moved 1.1 Å off its site.", "These energies put the crystal 22 meV per atom above its competing phases of other formulas, which is within the functional's error, so it is taken as level with them, which narrows the chemical potentials' range or fixes them.", "The following capture's numbers are only for information, and aren't settled, since one of its two states is never stable. At a charge of 0 the defect can capture an electron from the conduction-band bottom, which frees 4.37 eV. The atoms then move, by 4.0 amu^½ Å in mass-weighted distance, and give 1.61 eV to phonons, so the emission peaks at 2.76 eV. Of that relaxation, 0.41 eV is the correction for the cell's size, mostly for the ions' polarisation beyond it. The motion and its forces are only those within the cell. By the forces that set off that motion, the phonons' mean energy is 49 meV, and so the Huang–Rhys factor is 33. That makes the band 0.66 eV wide at half its height in the cold, and 0.77 eV at 300 K. The two states' parabolas cross 1.2 eV up, which is the classical barrier to capture without light. Any error in HSE06's gap passes into these energies. This capture is at the level (0/−1), 0.75 eV above the valence-band top and 4.37 eV below the conduction-band bottom. That isn't among the levels above, since the state at a charge of 0 misses being stable by 0.22 eV where it comes nearest. In that state the hole traps itself. It is shared by two O, which close from 2.88 to 2.35 Å and hold 44% and 37% of its orbital.", "With the Fermi level at the valence-band top, the formation energy is 2.03 eV at a charge of 0. By these runs that charge is never stable.", "O₂ is taken as no richer than at 1000 K and 1 bar, and all else is at 0 K. With the Fermi level less than 2.35 eV below the conduction-band bottom its energy is below zero, so it would form until it had pushed the Fermi level back.", "With two or more holes, this defect may have a lower structure than the search found, since two O atoms can then bond, and not every pair was tried. So the values that this is likeliest to change aren't given, and the others are for the structures that were found."]}, "run_times": {"this_property": ["Our DFT code, r²SCAN single point, 5 runs: from 4 s (12 atoms, 75 k-points) to 43 s (60 atoms, 1 k-point) on 4 vCPUs, summing to 88 s.", "Our DFT code, HSE06 single point with band energies (12 atoms, 75 k-points, bands at 6 k-points): 58 s on 16 vCPUs (AMD EPYC).", "Our DFT code, r²SCAN single point with band energies, 2 runs (12 atoms, 147 k-points): 7 s (bands at 4 k-points) and 8 s (bands at 15 k-points) on 4 vCPUs.", "Our DFT code, r²SCAN DFPT Γ-point phonons, permittivity and Born charges with their ground state (12 atoms, 75 k-points, further k-points of its own for the field's response): 16 s on 16 vCPUs (Intel Xeon).", "pydefect, finite-size charge corrections, 15 runs: 1 to 5 s each on 4 vCPUs (AMD EPYC), summing to 39 s.", "Its runs, timed or not, include those on the perfect crystal, and any on an element, but not those behind its hull of competing phases."]}}